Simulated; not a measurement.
{"material": "A monolayer of SnTe, of SnS's type, at +2% biaxial strain", "series": ["A monolayer of SnTe: the biaxial strain changes"], "method": "Plane-wave PAW DFT in VASP, with static nuclei and a dipole correction, for a free-standing layer. It's relaxed in r²SCAN+rVV10 at 500 eV and 10×10 k-points, and everything is relaxed again in each of r²SCAN, PBEsol and LDA. In PBEsol and LDA, in which some of its forms have small gaps, the energies of its path and forms are instead from single points on those structures, with 20×20 k-points. The strain is from each method's own relaxed lattice (positive is tensile), and is held. No larger cell was tried, so an antipolar or other form could lie lower. HSE06 gives single points on the r²SCAN+rVV10 structures, at 350 eV and 8×8 k-points. Levels are generalised Kohn–Sham ones, on the mesh and the lines of symmetry, or for HSE06 on its mesh and at the main method's edges and valleys. Spin–orbit coupling is left out unless it's named, and starts with spin were tried in r²SCAN+rVV10. The layer's type of structure is assumed, and it may never have been made in that form. The polar form is tested by shaking it and relaxing it again without symmetry, in one cell. A reversal is the same in every cell, on the polar form's lattice. Its path is a climbing-image elastic band without symmetry, by way of the lowest of several forms that lie midway between the polarities. Any other of those that lies under that band's top gets a band too, and the lowest top, to within 1%, is the barrier. It's tested for a lower way beside it, by its curvatures or, if it's a midway form, by a shake. HSE06's barrier is only the highest of its energies at the summits and wells of r²SCAN+rVV10's path, and not its own saddle's. Real layers switch by nuclei and moving walls, so the barrier gives no coercive field or Curie temperature. The FFT grids are set by hand, so that compared runs share them, and VASP warns wherever one is under its accurate size.", "definitions": "The layer has two puckered planes, in a rectangular cell of 4 atoms. Its polar shift is the metals' along x (armchair), against the chalcogens that they face across the layer. The polarisation is the dipole per area, from Berry phases on the straight way from no shift, and the effective charge is a metal's share of that dipole over the shift. The barrier is the top of the path over the polar form, with that form's lattice held.", "known_errors": ["Against measurements, r²SCAN+rVV10's mean absolute error, as a share of their mean, is 0.4% for lattice constants (16 values; 8% in changes between like cases, with 15 of 16 the right way; mark met); 21% for polar displacements in the types of NbOI₂ and CuInP₂S₆ (8 values, mostly too low; 33% in changes between like cases, with 5 of 5 the right way; mark missed); 5% for the metals' pairing in NbOI₂'s type (3 values, mostly too high; 16% in changes between like cases, with 3 of 3 the right way; mark met); and it's right on whether one cell is polar, antipolar or centred for 17 of 17 compounds (mark met). The marks are our own, and were set beforehand. Nearly all those measurements are of bulk crystals, and some at room temperature. They don't include the lattices of SnS, SnSe, GeS or GeSe, on which the methods differ far more.", "Polarisations and barriers weren't checked against measurements. In an early sample of these monolayers, r²SCAN+rVV10's barriers differ from the RPA's by 4.6% (4 cases, mostly above, and 8% at worst). A barrier depends steeply on the lattice. Repeats with other shakes and four times the search found no lower form, and moved the relaxed barriers by up to 0.2 meV a cell in SnS, GeSe and In₂Se₃, and 2.5 meV (0.9%) in CuInP₂S₆.", "In an early sample, Quantum ESPRESSO differs from VASP by 0.1% (2 cases, mostly below, and 0.8% at worst) in the polarisation, and 3.0% (2 cases, and 47% at worst) in the barrier. Each such percentage is the sum of the differences' sizes over the sum of the values'. A later case can differ by more than the sample's worst.", "Band edges and gaps weren't checked against measurements. These methods' gaps, HSE06's included, are usually under a free layer's quasiparticle gap."], "doubts": ["Some of these results are doubtful; see the notes after them."], "verdict": {"r²SCAN+rVV10": "The polar form is a local minimum.", "r²SCAN": "The polar form is a local minimum.", "PBEsol": "The polar form is a local minimum.", "LDA": "The polar form is a local minimum.", "methods_agree_on_whether_it_has_a_stable_polar_form": "yes"}, "form_relaxed_from_a_polar_start": {"r²SCAN+rVV10": {"lattice_A": [4.697, 4.591], "thickness_A": 2.97, "polar_shift_A": 0.315}, "r²SCAN": {"lattice_A": [4.783, 4.595], "thickness_A": 2.93, "polar_shift_A": 0.376}, "PBEsol": {"lattice_A": [4.563, 4.563], "thickness_A": 3.09, "polar_shift_A": 0.144}, "LDA": {"lattice_A": [4.525, 4.525], "thickness_A": 3.06, "polar_shift_A": 0.143}, "r²SCAN+rVV10_bonds_A": ["Sn: 1 Te at 2.89, 2 Te at 3.07, 2 Te at 3.52"], "tension_along_x_and_y_N_per_m": {"r²SCAN+rVV10": [0.67, 1.09], "r²SCAN": [0.55, 0.99], "PBEsol": [1.09, 1.26], "LDA": [1.18, 1.35]}, "polarisation_pC_per_m": {"r²SCAN+rVV10": 267.0, "r²SCAN": 295.0, "PBEsol": 143.0, "LDA": 148.0}, "effective_charge_e": {"r²SCAN+rVV10": 5.7, "r²SCAN": 5.4, "PBEsol": 6.4, "LDA": 6.6}, "gap_eV": {"r²SCAN+rVV10": 1.088, "r²SCAN": 1.178, "PBEsol": 0.706, "PBEsol with spin–orbit coupling": 0.617, "LDA": 0.664}, "valence_and_conduction_edges_against_the_vacuum_above_eV": {"r²SCAN+rVV10": [-4.505, -3.418], "r²SCAN": [-4.573, -3.395], "PBEsol": [-4.258, -3.552], "PBEsol with spin–orbit coupling": [-4.221, -3.605], "LDA": [-4.379, -3.715]}, "their_places": {"r²SCAN+rVV10": ["0.80 of the way from Γ to X", "0.80 of the way from Γ to X"], "PBEsol with spin–orbit coupling": ["0.78 of the way from Γ to X", "0.80 of the way from Γ to X"]}}, "other_forms'_energies_on_that_lattice_meV_per_cell": {"with no polar shift": {"r²SCAN+rVV10": 47.11, "r²SCAN": 85.92, "PBEsol": 1.88, "LDA": 1.86}, "with the shift turned along y": {"r²SCAN+rVV10": 22.39, "r²SCAN": 50.98, "PBEsol": "relaxes to the polar form", "LDA": "relaxes to the polar form"}, "with the cell's two metals shifted opposite ways": {"r²SCAN+rVV10": 46.82, "r²SCAN": 70.17, "PBEsol": "relaxes to no shift", "LDA": "relaxes to no shift"}, "relaxed from a start with the two planes slid opposite ways, and the metals close together between the chalcogens": {"r²SCAN+rVV10": 161.69, "r²SCAN": 135.83, "PBEsol": 254.29, "LDA": 265.93}}, "reversal_with_the_lattice_held": {"methods_agree_that_the_top_is_above_the_polar_form": "yes", "route": {"r²SCAN+rVV10": "By the form with the shift turned along y, which is its top to within 0.5 meV.", "r²SCAN": "By the form with the shift turned along y, which is its top to within 0.5 meV.", "PBEsol": "By the form with the shift turned along y, which is its top to within 0.5 meV.", "LDA": "By the form with the shift turned along y, which is its top to within 0.5 meV."}, "r²SCAN+rVV10_path": {"note": "The second half is the first one's image.", "distance_over_all_atoms_A": [0.0, 0.08, 0.18, 0.27, 0.34, 0.44], "energy_meV_per_cell": [0.0, 4.6, 14.4, 21.2, 22.7, 22.4], "polar_shift_A": [0.31, 0.27, 0.22, 0.15, 0.09, 0.0], "bonds_at_the_top_A": ["Sn: 1 Te at 2.89, 1 Te at 3.05, 1 Te at 3.20, 1 Te at 3.39, 1 Te at 3.52", "Sn: 1 Te at 2.89, 1 Te at 3.06, 1 Te at 3.18, 1 Te at 3.41, 1 Te at 3.52"], "largest_force_left_at_the_top_eV_per_A": 0.009}}, "r²SCAN+rVV10_structure_relaxed_from_a_polar_start": {"cell_A": [[4.6972, 0.0, 0.0], [0.0, 4.5905, 0.0], [0.0, 0.0, 18.0]], "fractional_positions": {"Sn": "0.0759 0.0000 0.5774; 0.5759 0.5000 0.4226", "Te": "0.5089 0.5000 0.5824; 0.0089 0.0000 0.4176"}}, "notes_on_the_results": {"doubts": ["In PBEsol and LDA the form with slid planes has little or no gap, so its energy depends more on the k-mesh."]}, "run_times": ["r²SCAN+rVV10 relaxation in VASP (4 atoms): 463 s on 32 vCPUs (AMD EPYC).", "r²SCAN+rVV10 relaxation in VASP, 8 runs (4 atoms): 282 to 868 s each on 16 vCPUs (AMD EPYC).", "r²SCAN+rVV10 single point and bands in VASP (4 atoms): 179 s on 32 vCPUs (AMD EPYC).", "r²SCAN+rVV10 elastic band in VASP (4 atoms): 1,199 s on 32 vCPUs (AMD EPYC).", "r²SCAN+rVV10 Berry phases in VASP (4 atoms): 525 s on 32 vCPUs (AMD EPYC).", "r²SCAN relaxation in VASP, 8 runs (4 atoms): 268 to 618 s each on 16 vCPUs (AMD EPYC, Intel Xeon).", "r²SCAN single point and bands in VASP (4 atoms): 93 s on 32 vCPUs (Intel Xeon).", "r²SCAN elastic band in VASP (4 atoms): 769 s on 32 vCPUs (AMD EPYC).", "r²SCAN Berry phases in VASP (4 atoms): 372 s on 32 vCPUs (AMD EPYC).", "PBEsol relaxation in VASP, 6 runs (4 atoms): 99 to 445 s each on 8 vCPUs (AMD EPYC, Intel Xeon).", "PBEsol single point and bands in VASP (4 atoms): 67 s on 16 vCPUs (AMD EPYC).", "PBEsol single point and bands with spin–orbit coupling in VASP (4 atoms): 281 s on 32 vCPUs (Intel Xeon).", "PBEsol relaxation in VASP, 2 runs (4 atoms): 305 to 431 s each on 16 vCPUs (AMD EPYC).", "PBEsol elastic band in VASP (4 atoms): 839 s on 32 vCPUs (AMD EPYC).", "PBEsol Berry phases in VASP (4 atoms): 277 s on 16 vCPUs (AMD EPYC).", "PBEsol single points in VASP, 5 runs (4 atoms): 117 to 479 s each on 16 vCPUs (AMD EPYC, Intel Xeon).", "PBEsol single points in VASP, 5 runs (4 atoms): 78 to 203 s each on 32 vCPUs (AMD EPYC, Intel Xeon).", "LDA relaxation in VASP, 6 runs (4 atoms): 125 to 412 s each on 8 vCPUs (AMD EPYC, Intel Xeon).", "LDA single point and bands in VASP (4 atoms): 111 s on 16 vCPUs (AMD EPYC).", "LDA relaxation in VASP, 2 runs (4 atoms): 403 to 442 s each on 16 vCPUs (AMD EPYC).", "LDA elastic band in VASP (4 atoms): 539 s on 32 vCPUs (Intel Xeon).", "LDA Berry phases in VASP (4 atoms): 244 s on 16 vCPUs (AMD EPYC).", "LDA single points in VASP, 5 runs (4 atoms): 116 to 205 s each on 16 vCPUs (AMD EPYC).", "LDA single points in VASP, 5 runs (4 atoms): 69 to 108 s each on 32 vCPUs (AMD EPYC, Intel Xeon).", "HSE06 single point in VASP, 4 runs (4 atoms): 806 to 1,347 s each on 32 vCPUs (AMD EPYC, Intel Xeon).", "r²SCAN+rVV10 single points with spin in VASP, 2 runs (4 atoms): 519 to 1,382 s each on 16 vCPUs (Intel Xeon).", "HSE06 Berry phases in VASP (4 atoms): 1,351 s on 16 vCPUs (AMD EPYC)."]}